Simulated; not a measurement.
{"formula": "K2MnSnCl6", "space_group": "P-1", "property": "magnetic ordering temperature, exchange couplings and magnons", "method": {"name": "r²SCAN+U+rVV10 (U = 1.7 eV on Mn) fit to collinear orders' energies, with a classical Monte Carlo", "program": "The DFT code and UppASD 6.0.2", "known_error": "On oxides and fluorides with a U it was mostly too low, and came within a quarter of the measured ordering temperature for 7 of 9 in our first test but only 1 of 11 in a second, where it gave 0.1 to 2 times the measured one, and it was far too high for a ferromagnetic iodide."}, "notes": ["The couplings are from the energies of collinear orders, with the relaxed crystal held. 18 runs were made, in cells of up to 40 atoms. The k-meshes have 12 to 24 points.", "The Curie–Weiss temperature is much rougher than an ordering temperature, and can have the wrong sign where couplings compete.", "With the same couplings, quantum spins S would have mean-field and Curie–Weiss temperatures (S + 1)/S times as large as these classical ones.", "With a U the couplings and magnons may still be too strong. Classical spins order too low, which can hide that in the temperature.", "The values leave out spin–orbit coupling.", "The remaining notes are on the crystal's structure and ground state.", "In our tests on five chlorides and bromides, the gap in r²SCAN with a U was up to 1.5 eV too narrow.", "r²SCAN+U+rVV10 can choose the wrong magnetic order, or give one to a crystal that really has none."], "caution": "Some of these results are doubtful; see the notes after them.", "values": {"neel_temperature_K": null}, "structure": {"cell": {"a": 7.23, "b": 7.227, "c": 7.288, "alpha": 118.64, "beta": 90.48, "gamma": 119.3}, "sites": [["K", "2i", 0.2416, 0.5046, 0.7706], ["Mn", "1a", 0, 0, 0], ["Sn", "1f", 0.5, 0, 0.5], ["Cl", "2i", 0.1925, 0.4766, 0.1941], ["Cl", "2i", 0.2058, 0.071, 0.3348], ["Cl", "2i", 0.3094, 0.0134, 0.8357]], "relaxed_in": "r²SCAN+U+rVV10 (U = 1.7 eV on Mn)", "starting_structure": "a calculated one from the Alexandria database"}, "ground_state": {"method": "r²SCAN+U+rVV10", "program": "dft", "energy_above_hull_meV_per_atom": 40, "magnetic_order": "antiferromagnetic"}, "notes_on_the_results": {"notes": ["The fit is too poor for any of the figures below to be given as a value. Such a misfit comes from couplings of more than two spins, from orbitals that are filled differently in different orders, or from longer couplings than could be fitted.", "They are fitted to E = −Σ J e·e over pairs of unit vectors, so a positive J favours parallel spins. There are 6 couplings, out to 7.4 Å, which take in those of longer bonds. Of the couplings, 5 are too small to tell from none, and taken as none. The fit misses the energies by 1.6 meV per spin, where those energies span 5.0 meV per spin. The spins are Mn 5.0 μB, by the orders' net moments.", "The chief couplings in meV, each with the first atom's number of such neighbours and how their spins lie: Mn–Mn −1.17 (2 at 7.42 Å, opposed).", "All of one atom's couplings add up to: Mn +2.34 meV. In such a sum each counts as positive where it favours this order. In the model, parallel spins lie 2.3 meV per spin above this order, with the structure held.", "In the model this order is stable against every small turn, so no spiral, canting or other order lies lower.", "In a classical Monte Carlo (UppASD) it orders at 0.31 K, against 9.0 K in mean field. Its couplings of over a twentieth of the strongest join the spins only into chains. The Monte Carlo's figure then rests on what little holds the order together, and on the shape of the sample that was simulated, so it isn't given as a value. Whether and where the real crystal orders would also depend on quantum fluctuations and on the anisotropy, which is left out. The Curie–Weiss temperature is −9.0 K for these classical spins.", "Magnons, by UppASD's linear spin-wave theory without anisotropy: their band is 0.94 meV wide, and long waves travel at 1.1 km/s in the fastest direction. The long waves' speed in the slowest direction couldn't be settled."]}, "run_times": {"this_property": ["r²SCAN+U+rVV10 single point, 18 runs (spin-polarised): from 9 s (20 atoms, 18 k-points) to 34 s (40 atoms, 12 k-points) on 16 vCPUs, summing to 4.7 min.", "UppASD, classical Heisenberg Monte Carlo temperature scan with the model's ground state and spin waves (2 spins and 2 couplings per cell, supercells of some thousands of spins): 20 s on 16 vCPUs (AMD EPYC).", "Together these used 81 vCPU-minutes."]}}